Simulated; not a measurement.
{"formula": "HgAs2", "space_group": "P2_1/c", "property": "relaxed structure and formation energy", "method": {"name": "r²SCAN+rVV10", "program": "our DFT code"}, "notes": ["A learned potential took the relaxation's first steps, and DFT finished it. No distortion of lower symmetry was looked for, except any that an order of spins or orbitals brings, so the crystal may be unstable against one.", "The values with spin–orbit coupling rest on a further run, with no atom moved. All the others leave it out. In our tests on six compounds, our DFT code and VASP differed by 0.01 eV per atom on average in the coupling's effect on the formation energy.", "The hull is built from a list of measured and predicted phases of these elements, in the same method. Most of those were relaxed by a learned potential and then loosely by DFT, which in a few left the potential's cell as it was.", "A label such as Hg1 counts that element's sites, in the structure's order."], "caution": "Some of these results are doubtful; see the notes after them.", "values": {"formation_energy_eV_per_atom": 0.062, "energy_above_hull_meV_per_atom": 62, "cohesive_energy_eV_per_atom": 2.23, "band_gap_eV": 0.34, "gap_is_direct": false, "least_direct_gap_eV": 0.59, "density_g_per_cm3": 7.34, "volume_Å3_per_atom": 26.43, "magnetic_order": "none", "formation_energy_with_spin_orbit_eV_per_atom": 0.047, "band_gap_with_spin_orbit_eV": 0.35, "least_direct_gap_with_spin_orbit_eV": 0.62, "dimensions_of_bonding": 3, "is_polar": false, "nearest_neighbours_Å": {"As–As": 2.43, "Hg–As": 2.55}, "neighbours": {"Hg1": "4 As at 2.55 to 2.98 Å [HgAs₄, with angles of 89 to 147°]", "Hg2": "4 As at 2.60 to 2.95 Å [HgAs₄, with angles of 94 to 127°]", "As1": "2 As at 2.43 and 2.46 Å and 2 Hg at 2.55 and 2.87 Å", "As2": "2 As at 2.43 and 2.44 Å and 2 Hg at 2.62 and 2.98 Å", "As3": "2 As at 2.44 and 2.46 Å and 2 Hg at 2.59 and 2.95 Å", "As4": "2 As at 2.44 Å and 2 Hg at 2.60 and 2.69 Å"}, "lowest_mixture_of_other_formulas": [{"formula": "As", "share_of_atoms": 0.667}, {"formula": "Hg", "share_of_atoms": 0.333}], "energy_above_that_mixture_meV_per_atom": 62}, "structure": {"cell": {"a": 9.84, "b": 7.824, "c": 8.395, "beta": 101.04}, "sites": [["Hg", "4e", 0.0751, 0.2223, 0.2972], ["Hg", "4e", 0.3903, 0.578, 0.2761], ["As", "4e", 0.095, 0.7025, 0.9617], ["As", "4e", 0.2153, 0.5253, 0.4695], ["As", "4e", 0.2682, 0.481, 0.9401], ["As", "4e", 0.3782, 0.5836, 0.7214]], "relaxed_in": "r²SCAN+rVV10", "before_relaxation": {"source": "a guess, made by putting other elements into another crystal's structure, and relaxing or resizing it with learned potentials", "space_group": "P2_1/c", "cell": {"a": 9.883, "b": 8.125, "c": 8.508, "beta": 102.43}, "sites": [["Hg", "4e", 0.0772, 0.2394, 0.3912], ["Hg", "4e", 0.4035, 0.5958, 0.2344], ["As", "4e", 0.0848, 0.7448, 0.8985], ["As", "4e", 0.2366, 0.5167, 0.4404], ["As", "4e", 0.2477, 0.5172, 0.9311], ["As", "4e", 0.3689, 0.5762, 0.7134]]}}, "notes_on_the_results": {"notes": ["With a gap as narrow as this crystal's, r²SCAN+rVV10 can put the wrong valley lowest, as it does in Ge.", "The crystal's relaxation moved far from the starting structure.", "Through its 4 As, each Hg shares corners with 4 Hg (Hg–As–Hg 97 to 137°).", "The formation energy is relative to solid Hg and grey As.", "Another structure of this formula, one built by analogy with a form of CdAs₂, in space group I4_122, lies 25 meV per atom below the crystal. That structure has a formation energy of 0.037 eV per atom and 25.5 Å³ per atom, and is listed with 6 atoms in its primitive cell. On its own mesh of k-points, that structure's gap is zero in r²SCAN+rVV10.", "No moments survive from a start with parallel spins.", "The band gap is indirect, from Γ to the zone-boundary point k = (0.5, 0, 0). The least direct gap lies at the zone-boundary point k = (0.5, 0, 0). Here k is in the reciprocal axes of the conventional cell.", "In r²SCAN+rVV10, a gap as narrow as this crystal's is often half the real one, or less."], "on_the_method": {"known_error": "On compounds with a large volume per atom in our tests, it missed measured formation enthalpies by 0.06 eV per atom and volumes by 1.7% on average. Its competing phases and elements may have used any of our builds. Put on one zero, their energies agreed within 0.13 meV per atom in nine of ten, but about one magnetic run in fifty ended in another state."}}, "run_times": {"relaxation_and_ground_state": ["The learned potential PET-MAD, first guess at the structure, which DFT may not use (24 atoms): 14 s on 4 vCPUs (AMD EPYC).", "Our DFT code, r²SCAN+rVV10 single point, 6 runs (24 atoms): from 12 s (24 k-points, light settings) to 54 s (96 k-points) on 16 vCPUs (Intel Xeon), summing to 2.6 min.", "Our DFT code, r²SCAN+rVV10 relaxation (24 atoms, 60 k-points, 16 steps): 4.0 min on 16 vCPUs (Intel Xeon).", "Our DFT code, r²SCAN+rVV10 single point with band energies, 2 runs (24 atoms, 40 k-points): 39 s (bands at 34 k-points) and 55 s (bands at 99 k-points) on 16 vCPUs (Intel Xeon).", "Our DFT code, r²SCAN+rVV10+SOC single point with band energies (24 atoms, 24 k-points, bands at 11 k-points): 58 s on 16 vCPUs (Intel Xeon).", "Together these used 2.4 vCPU-hours."]}}